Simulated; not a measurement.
{"formula": "Ta3V8Au", "space_group": "P3m1", "property": "Mössbauer parameters", "of": {"nucleus": "197Au"}, "method": {"name": "r²SCAN", "program": "dft", "known_error": "Those of linear gold(I) were 11 to 38% too small, and those of square-planar gold(III) up to 1.9 mm/s off, most of all where the measured one is near zero. These runs use the DFT code's usual PAW data, as the ground state did."}, "notes": ["The hyperfine field rests on the calculated magnetic order, leaves out its orbital and dipolar parts, which can be as large, and isn't given as a value. It has hardly been tested at this nucleus, and may be several times off.", "Spin–orbit coupling is left out, which can move the gradients at and beside Ta and Au. In our tests it moved some heavy elements' by next to nothing, and Bi's in Bi₂Se₃ by over half.", "The gradients are those of the magnetic state, whose order, uneven filling of the orbitals or slight distortion can give a site a gradient or an asymmetry that the structure's symmetry forbids.", "The line was fitted to shifts from −1.47 to +2.45 mm/s, so one outside that range may be further off.", "The remaining notes are on the crystal's structure and ground state.", "r²SCAN can give a metal moments that are too large, or that the real one lacks, and can choose the wrong order."], "caution": "The crystal's structure or ground state is in some doubt; see the notes after the results.", "values": {"sites": {"Au": {"isomer_shift_mm_per_s": null, "quadrupole_splitting_mm_per_s": 0.29, "Vzz_1e21_V_per_m2": 2.69, "asymmetry": 0, "Vzz_axis": "along c (towards a neighbouring Ta)", "contact_hyperfine_field_T": null}}}, "structure": {"cell": {"a": 5.025, "c": 8.132}, "sites": [["Ta", "1a", 0, 0, 0], ["Ta", "1a", 0, 0, 0.3728], ["Ta", "1b", "1/3", "2/3", 0.495], ["V", "1c", "2/3", "1/3", 0.4385], ["V", "1c", "2/3", "1/3", 0.9372], ["V", "3d", 0.4999, 0.5001, 0.1838], ["V", "3d", 0.8373, 0.1627, 0.6842], ["Au", "1b", "1/3", "2/3", 0.874]], "relaxed_in": "r²SCAN", "starting_structure": "a calculated one from the Alexandria database"}, "ground_state": {"method": "r²SCAN", "program": "dft", "energy_above_hull_meV_per_atom": 82, "magnetic_order": "antiferromagnetic", "kind_of_order_is_decided_in_this_method": false}, "notes_on_the_results": {"notes": ["The parameters are for atoms at rest. Velocities are for the γ ray of 77.3 keV. The splitting has the sign of eQVzz, for the ground level's tabulated quadrupole moment Q of +547 mb (Stone, IAEA, INDC(NDS)-0833, 2021).", "At Au the isomer shift comes out as +3.24 mm/s.", "At Au the calculation gives a contact hyperfine field of size 14.3 T.", "By Löwdin's projections in the DFT code, Au's d orbitals hold 9.46 electrons, and dxy + dx²−y² − (dxz + dyz)/2 − dz² is +0.01, with z along the axis of Vzz. These counts move charge from anions to cations, so they compare only between sites with like neighbours, and to about 0.03 electron. A positive imbalance makes Vzz more positive, but uneven p orbitals, which aren't counted, often outweigh it.", "The isomer shift is against a source in Pt, from the density at the nucleus by a straight line that is fitted to the measured shifts of 12 sites. It misses those by nearly a fifth of their range, so the shift isn't given as a value.", "The remaining notes are on the crystal's structure and ground state.", "The magnetic order is undecided, since the lowest states are too close to rank with confidence."]}, "run_times": {"this_property": ["r²SCAN single point with electric field gradients (24 atoms, 676 k-points, spin-polarised): 3.0 min on 16 vCPUs (Intel Xeon).", "r²SCAN single point with electric field gradients on a coarser k-mesh as a check (24 atoms, 300 k-points, spin-polarised): 74 s on 16 vCPUs (Intel Xeon).", "r²SCAN single point (24 atoms, 300 k-points, spin-polarised): 2.5 min on 16 vCPUs (AMD EPYC).", "Together these used 1.8 vCPU-hours."]}}